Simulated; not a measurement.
{"formula": "Ag3ZnF8", "space_group": "Cm", "property": "effective masses", "method": {"name": "r²SCAN without spin–orbit coupling or phonons, as the bare bands' conductivity masses, averaged over each edge's carriers at 300 K", "program": "The DFT code and BoltzTraP2 26.3.1"}, "notes": ["A carrier's mass is the harmonic mean over directions.", "The distance to the next band is the least at one k-point, among the states within 0.1 eV of the edge.", "The masses are averaged over magnetic domains.", "The moments are held in their order, which a real crystal may have lost at 300 K. Another order, even of nearly the same energy, can halve or double a heavy mass.", "The remaining notes are on the crystal's structure and ground state.", "r²SCAN can choose the wrong magnetic order, or give one to a crystal that really has none."], "caution": "Some of these results are doubtful; see the notes after them.", "values": {"electron_mass_mₑ": 11, "electron_masses_by_direction_mₑ": {"along b": 6.4, "at 15° from the normal to the ab plane": 10, "at 15° from a": 39}, "electron_density_of_states_mass_mₑ": 13, "effective_density_of_conduction_states_at_300_K_per_cm3": 1.1e+21, "distance_to_the_next_conduction_band_of_its_spin_eV": 0.09, "hole_mass_mₑ": 7.8, "hole_masses_by_direction_mₑ": {"along b": 4.8, "at 13° from a": 8.8, "at 13° from the normal to the ab plane": 16}, "hole_density_of_states_mass_mₑ": 9.7, "effective_density_of_valence_states_at_300_K_per_cm3": 7.5e+20, "distance_to_the_next_valence_band_of_its_spin_eV": 0.1}, "structure": {"cell": {"a": 14.073, "b": 4.165, "c": 7.075, "beta": 108.55}, "sites": [["Ag", "2a", 0, 0, 0], ["Ag", "2a", 0.1055, 0, 0.6001], ["Ag", "2a", 0.3161, 0, 0.0484], ["Zn", "2a", 0.4061, 0, 0.6266], ["F", "2a", 0.0684, 0, 0.3017], ["F", "2a", 0.141, 0, 0.8987], ["F", "2a", 0.2915, 0, 0.7294], ["F", "2a", 0.3327, 0, 0.3495], ["F", "2a", 0.4874, 0, 0.9628], ["F", "2a", 0.5428, 0, 0.5944], ["F", "2a", 0.8284, 0, 0.0483], ["F", "2a", 0.9277, 0, 0.6814]], "relaxed_in": "r²SCAN", "starting_structure": "a calculated one from the Alexandria database"}, "ground_state": {"method": "r²SCAN", "program": "dft", "energy_above_hull_meV_per_atom": 94, "magnetic_order": "antiferromagnetic"}, "notes_on_the_results": {"notes": ["HSE06 puts a band edge in another valley, so the masses may differ from these.", "The gap of these bands, 0.53 eV, is well under HSE06's, 2.25, so their edges may be other states than the real ones, or have other shapes.", "The magnetic cell is twice as large as the crystal's primitive cell. That folds the bands, so the next band can be the same one, brought from another wavevector.", "The remaining notes are on the crystal's structure and ground state.", "Without a U, the gap in r²SCAN of a compound with moments on an open d shell can be several times too narrow."], "on_the_method": {"known_error": "We have no test on magnets or on bands as narrow as its electrons' and holes', whose masses depend strongly on the functional, and whose real carriers often hop as small polarons."}}, "run_times": {"this_property": ["r²SCAN single point with band energies, 9 runs (24 atoms, 100 k-points, spin-polarised): from 34 s (bands at 2 k-points) to 1.9 min (bands at 160 k-points) on 16 vCPUs (AMD EPYC), summing to 13 min.", "BoltzTraP2, band interpolation and Boltzmann transport (24 atoms, 14 bands, 479 irreducible k-points): 10 s on 4 vCPUs (Intel Xeon).", "Together these used 3.6 vCPU-hours."]}}